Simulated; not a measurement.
{"step": "CH3C(O)CHC(CH2)O* → CH2C(O)CHC(CH2)O* + H*", "face": "Ru(10-15)", "about": "Part of a network of reactions for the thermal atomic layer deposition of Ru on itself. The slab was cut from the crystal at rev-vdW-DF2's lattice (a = 2.711, c = 4.276 Å), and is 7.2 Å thick, with its lowest 50% of atoms held. It has narrow (0001) terraces, between steps of both close-packed sorts. In rev-vdW-DF2's tests of this slab with Cl, CO and an adatom, a finer k-mesh than the energies' moved an energy of adsorption by up to 0.01 eV (0.6%), a wider cell (where the site was the same) by 0.01 eV (0.6%), and more held layers by 0.13 eV (7.0%), where the percentages are of those energies' mean size.", "method": "Plane-wave PAW DFT in our DFT code. rev-vdW-DF2 made the structures and vibrations, from starts that learned potentials proposed, and r²SCAN+rVV10, optB88-vdW and RPBE are single points on those structures. optB88-vdW is close kin to rev-vdW-DF2, so their agreement shows little, and RPBE has no dispersion, so it binds large fragments too weakly. A star marks what is adsorbed. Each fragment is alone in its cell on a clean face, where a film that grows is crowded and rough. Energies are electronic, with no zero-point energy unless they say so. The slab is Ru80, with its lowest 40 atoms held, in a cell of 1.35 nm² by 25 Å, with a dipole correction. Its k-mesh is 2×2 shifted for structures and 3×3 for energies, which are extrapolated from a Gaussian smearing of 0.2 eV. Each energy had a search for lower electronic states. rev-vdW-DF2's also tested for a magnet, and the other methods have spin only where it found one. Wavenumbers are with the slab held still, so by the reduced mass the stretch of a bond to one of its atoms is too low, by up to about half where that atom is much the lighter. Reactants and products are each at their lowest found, and apart, from runs that aren't among those timed here. Atoms count as bonded within 1.22 times the sum of their covalent radii plus 0.1 Å, and hollows of different stacking aren't told apart.", "search": "The learned potential PET-MAD began 18 scans and 40 guesses with the bonds half made, and refined the lowest, which it also tried at 24 other places. Another learned potential climbed from 32 copies of the lowest tops. DFT tried 4 of the lowest paths, and a lower one may exist. Moves between sites and conformers are taken to be faster than the step. One calculator jumped between all these structures, which is the likely cause of any warning on its trajectory's energy.", "known_errors": ["Against 15 barriers of small molecules on Ru, Rh, Ir and NiAl, derived from measurements (three are those of functionals that match molecular beams, one of them RPBE), the mean absolute error was 0.41 eV (46% of the mean size) in rev-vdW-DF2, 0.50 (55%) in r²SCAN+rVV10, 0.35 (39%) in optB88-vdW and 0.16 (18%) in RPBE. On average rev-vdW-DF2 put the 7 from the gas 0.56 eV (77%) too low, the 5 splittings on the surface 0.29 eV (31%) too low and the 3 recombinations 0.28 eV (22%) too high. In rev-vdW-DF2, 29 differences between them of over 0.2 eV (0.87 on average) were 58% off, and 86% had the right sign. So rev-vdW-DF2 missed our pass mark (0.2 eV and 25%, with differences under 50% off and 85% right in sign). RPBE met it. Trends between faces are barely tested. No measured case had a halogen, a precursor or a large ligand, or was on Mo or a silicide.", "A random 162 steps were searched again on PET-MAD alone, about three times as hard and from another seed. In rev-vdW-DF2 its top was over 0.1 eV lower (about 14% of a typical barrier) in 24, and that much higher in 11. Only 10 of the lower ones were converged saddles that lead to the products, and those were at most 0.5 eV lower.", "As a test of the program alone, VASP made r²SCAN+rVV10 single points on the same structures for 1099 steps of smaller fragments without spin. Its barriers differed from our DFT code's by a mean 0.004 eV (0.6% of their mean size), and by at most 0.03."], "outcome": "The top is a saddle that was converged on DFT's forces, with a negative curvature along its mode. DFT relaxations from its two sides gave the structures before and after it. Those could stop at 0.05 eV/Å, so either may be a shelf and no true minimum.", "top_above_the_reactants_eV": {"rev-vdW-DF2": 0.23, "r²SCAN+rVV10": 0.21, "optB88-vdW": 0.35, "RPBE": 0.47, "range": "0.26 eV, 83% of their mean size (0.14 eV without RPBE)"}, "reaction_energy_eV": {"rev-vdW-DF2": -0.69, "r²SCAN+rVV10": -0.79, "optB88-vdW": -0.61, "RPBE": -0.44, "range": "0.35 eV, 55% of their mean size (0.18 eV without RPBE)", "signs": "agree"}, "rates": {"about": "By transition-state theory, at kT/h over the highest in free energy of the top and the two sides, with no tunnelling, diffusion or count of equivalent paths. Where two fragments meet, a constant is per site, and is to be multiplied by both coverages. The adsorbate's atoms vibrate harmonically on a rigid slab, with imaginary modes and those under 50 cm⁻¹ raised to that, which understates the entropy of what is loosely bound.", "°C": [200, 300, 400], "forward": {"rev-vdW-DF2_zero_point_change_to_the_top_eV": -0.13, "rev-vdW-DF2_prefactor_over_the_top_at_300_°C_per_s": "1.6e+12", "log10_rate_constant_per_s": {"rev-vdW-DF2": [11.1, 11.3, 11.5], "r²SCAN+rVV10": [11.3, 11.5, 11.6], "optB88-vdW": [9.8, 10.2, 10.6], "RPBE": [8.5, 9.2, 9.6], "range": [2.8, 2.3, 2.0], "range_without_RPBE": [1.5, 1.3, 1.0]}}, "backward": {"rev-vdW-DF2_zero_point_change_to_the_top_eV": -0.03, "rev-vdW-DF2_prefactor_over_the_top_at_300_°C_per_s": "1.5e+13", "log10_rate_constant_per_s": {"rev-vdW-DF2": [3.6, 5.3, 6.5], "r²SCAN+rVV10": [2.8, 4.6, 5.9], "optB88-vdW": [3.2, 5.0, 6.2], "RPBE": [3.7, 5.4, 6.6], "range": [0.9, 0.8, 0.7], "range_without_RPBE": [0.8, 0.7, 0.6]}}}, "in_rev-vdW-DF2": {"apart": {"CH3C(O)CHC(CH2)O*": "C to 1 Ru (×2); O to 1 Ru (×2)", "CH2C(O)CHC(CH2)O*": "C to 1 Ru (×3); O to 2 Ru; O to 1 Ru", "H*": "H to 2 Ru"}, "along_the_path": {"before": {"eV_against_the_top_on_the_structures_mesh": -0.23, "parting_C9–H12_Å": 1.12, "bonded": "C to 1 Ru (×2); O to 1 Ru (×2)"}, "top": {"eV_against_the_top_on_the_structures_mesh": 0.0, "parting_C9–H12_Å": 1.43, "bonded": "C to 1 Ru (×3); O to 1 Ru; H to 1 Ru; O to 2 Ru"}, "after": {"eV_against_the_top_on_the_structures_mesh": -0.49, "parting_C9–H12_Å": 2.22, "bonded": "C to 1 Ru (×3); O to 1 Ru; H to 3 Ru; O to 2 Ru"}}, "at_the_top": {"bonds_to_the_slab_Å": {"C1–Ru(s)": [2.16], "O5–Ru(s)": [2.01], "C6–Ru(s)": [2.23], "C9–Ru(s)": [2.38], "H12–Ru(s)": [1.74], "O13–Ru(s)": [2.21, 2.21]}, "own_bonds_Å": {"C1–C4": 1.45, "C4–O5": 1.33, "C4–C6": 1.47, "C6–C8": 1.45, "C8–C9": 1.46, "C8–O13": 1.33}, "bader_charge_e": -1.1, "bader_charges_e": {"C1": -0.17, "C4": 0.6, "O5": -1.06, "C6": -0.13, "C8": 0.61, "C9": -0.12, "O13": -1.09}, "work_function_eV": {"clean": 4.87, "with_it": 4.63}, "d_band_centre_of_the_bonded_atoms_when_clean_eV": -1.41, "largest_move_of_a_slab_atom_Å": 0.17, "wavenumbers_cm-1": "851i 124 131 156 183 217 277 321 352 358 399 404 429 531 585 617 632 677 787 841 875 881 917 984 1086 1093 1156 1240 1271 1287 1370 1380 1405 1646 2975 2995 3035 3065 3078", "structure_Å": "C1 0.00 0.00 1.95; H2 -0.92 -0.15 2.53; H3 0.61 0.86 2.26; C4 0.72 -1.22 1.66; O5 0.08 -2.38 1.77; C6 2.14 -1.19 1.30; H7 2.67 -0.26 1.54; C8 3.00 -2.36 1.27; C9 2.57 -3.73 1.50; H10 1.70 -3.80 2.16; H11 3.42 -4.36 1.81; H12 2.07 -4.74 0.62; O13 4.32 -2.14 1.26; Ru(s) -0.62 0.10 -0.12; Ru(s) -0.45 -2.65 -0.15; Ru(s) 1.68 -1.05 -0.87; Ru(s) 2.00 -3.76 -0.81; Ru(s) 5.42 -0.66 0.04; Ru(s) 5.72 -3.33 0.04"}}, "run_times": ["a search for a fragment's poses with the learned potential PET-MAD (93 atoms): 646 s on 16 vCPUs (AMD EPYC).", "a search for a step's saddles with the learned potential PET-MAD (93 atoms): 603 s on 16 vCPUs (Intel Xeon).", "rev-vdW-DF2 search for a saddle and its ends in our DFT code, with the learned potential PET-MAD choosing the steps, 2 runs (93 atoms): 947 to 1,108 s each on 16 vCPUs (AMD EPYC).", "rev-vdW-DF2 relaxation of a slab in our DFT code (80 atoms): 45 s on 16 vCPUs (AMD EPYC).", "rev-vdW-DF2 single point on a slab in our DFT code, with a search for lower electronic states, 3 runs (80 to 93 atoms): 31 to 606 s each on 16 vCPUs (AMD EPYC).", "r²SCAN+rVV10 single point on a slab in our DFT code, with a search for lower electronic states, 2 runs (80 to 93 atoms): 170 to 382 s each on 16 vCPUs (AMD EPYC, Intel Xeon).", "optB88-vdW single point on a slab in our DFT code, with a search for lower electronic states, 2 runs (80 to 93 atoms): 45 to 109 s each on 16 vCPUs (AMD EPYC, Intel Xeon).", "RPBE single point on a slab in our DFT code, with a search for lower electronic states, 2 runs (80 to 93 atoms): 39 to 52 s each on 16 vCPUs (AMD EPYC).", "searches for saddles and their ends with a learned potential, and not DFT (93 atoms): 18 s on one shared H100.", "rev-vdW-DF2 force constants of an adsorbate by finite differences in our DFT code, 3 runs (93 atoms): 570 to 835 s each on 16 vCPUs (AMD EPYC, Intel Xeon)."]}